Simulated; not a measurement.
{"molecule": "Hf(SiH3)(NMe2)3", "what": "How tris(dimethylamido)(silyl)hafnium ionises, takes up an electron and breaks into ions, in the gas", "formula": "C6H21HfN3Si", "ligands": {"SiH3": "silyl", "NMe2": "dimethylamido"}, "about": "Each species is calculated as one molecule in vacuum, in its lowest form found. Molecules are chosen to fill series, and some have never been made.", "series": ["The ions of M(SiH3)(NMe2)3, in the gas", "The ions of Hf(NMe2)3X, in the gas", "The ions of Hf(SiH3)X3, in the gas", "The ions of Hf(SiH3)₄₋ₙ(NMe2)ₙ, in the gas", "Ions by the loss of SiH3 from M(SiH3)(NMe2)3, in the gas", "Ions by the loss of X from Hf(NMe2)3X, in the gas", "Ions by the loss of SiH3 from Hf(SiH3)X3, in the gas", "Ions by the loss of NMe2 from M(SiH3)(NMe2)3, in the gas", "Ions by the loss of NMe2 from Hf(NMe2)3X, in the gas", "Ions by the loss of X from Hf(SiH3)X3, in the gas"], "method": {"program": "PySCF 2.15.1, with density fitting. Our own code converges most of its orbitals, by direct minimisation, moves the atoms, and does some of its sums in a faster order.", "structures": "Relaxed in ωB97X-D3(BJ) and def2-TZVP (def2-SVP on C and H past 12 atoms), with core potentials beyond Kr, and with diffuse s and p functions for an anion. Differences of its forces gave the harmonic vibrations. Hirshfeld's charges and spins rest on spherical, spin-restricted Hartree–Fock atoms in their ground configurations, with fractional fillings.", "search": "A neutral's shapes, conformers and spins were searched with the learned potential OrbMol-v2, and then with DFT. Each ion was relaxed in its likely spins, first in def2-SVP, from the neutral's structure, from forms that the potential proposed and, with up to 8 atoms, from stretched and bent ones. NMe2⁺ also started with a hydrogen moved on to the radical's N, O or S. An ion is given in the lowest form that any start reached, even if its bonds changed. Other isomers weren't searched for, and may lie lower.", "energies": "Differences of single points on those structures, with all electrons and scalar relativity (X2C), in x2c-TZVPPall with diffuse s, p and d functions (on H, x2c-TZVPall with a diffuse s). Each electronic state is the lowest found in ωB97X-D3(BJ), and the other methods start from it. Open shells are unrestricted, and so is a singlet where that was found to lower it. The main method is ωB97M-V, whose VV10 term is added after convergence, and B2GP-PLYP is a double hybrid. Each species has the spin that is lowest in ωB97M-V, unless all three other functionals put another lower. PBE0, and r²SCAN more so, tend to spread a hole or an extra electron too widely, which makes such ions too stable. An anion counts only if it holds its electron, in ωB97M-V and at its own structure, since the energy of one that doesn't depends on the basis.", "shared_terms": "Every method's value includes the same spin–orbit shift, from two-component X2C with Boettger's screening, in a split-valence basis, with 30% exact and 70% non-collinear Slater exchange, whose spin part is scaled where a transition metal's spin would otherwise change. In tests that scaling itself lowered a state by up to 0.14 eV (2% of an ionisation energy), and which states had it isn't recorded. The shift can also miss much of a degenerate level's lowering, which matters most in small radicals of heavy metals. Adiabatic values and thresholds are for 0 K, with the same unscaled zero-point energies. Vertical ones have none. An affinity is positive where the anion lies below the neutral.", "neutrals_whose_search_was_refined_in_PBE0-D3(BJ)_in_dft": ["Hf(SiH3)(NMe2)3", "Hf(NMe2)3", "SiH3", "Hf(SiH3)(NMe2)2", "NMe2"]}, "checks_against_measurements": ["On 24 measured vertical ionisation energies of transition metals' compounds (d⁰ and d¹⁰ halides and oxides, metallocenes and two carbonyls), ωB97M-V is off by a mean of 0.22 eV (2.3%), which passes the limit of 5% that was set beforehand, as do its trends. It had no case like this one, so this counts as unchecked.", "On 23 measured adiabatic ionisation energies of transition metals' compounds (small oxides, carbonyls, Cp compounds and three monofluorides), ωB97M-V is off by a mean of 0.22 eV (2.9%), which passes the limit of 5% that was set beforehand, as do its trends. It had no case like this one, so this counts as unchecked.", "On 36 measured adiabatic electron affinities of transition metals' compounds (mostly oxides and carbonyls, with only two halides), ωB97M-V is off by a mean of 0.20 eV (9.8%), which passes the limit of 12% that was set beforehand, as do its trends. It had no case like this one, so this counts as unchecked.", "On 14 measured vertical detachment energies (two thirds of them of metal halides' closed-shell anions), ωB97M-V is off by a mean of 0.13 eV (2.7%), but that is too few to judge. It gave no value for 1 more. Its mean signed error is -2.0%, and its largest is 0.22 eV. Its differences between related molecules are 17% off, and 5 of the 5 that are clearly not zero have the right sign. The other methods' mean errors are PBE0-D3(BJ) 11.1% on 14, r²SCAN-D4 15.0% on 14, B2GP-PLYP-D3(BJ) 5.4% on 14, CCSD(T) 1.2% on 14.", "On 16 measured thresholds of dissociative ionisation (of halomethanes, three hydrides and three carbonyls), ωB97M-V is off by a mean of 0.25 eV (2.1%), which passes the limit of 3% that was set beforehand, as do its trends. It had no case like this one, so this counts as unchecked.", "Vertical affinities and the other thresholds have no check of their own."], "check_of_the_search": "120 of these molecules, of up to 25 atoms, were drawn at random and calculated again from other starts, with twice the search. Of 63 main-group ones, 59 kept their ionisation energies and adiabatic affinity within 0.05 eV (about 0.5% of an ionisation energy), and in 1 a value changed by over 0.2 eV or only one search found the ion. Of 57 with a transition metal, 54 kept their ionisation energies and adiabatic affinity within 0.05 eV (about 0.5% of an ionisation energy), and in none a value changed by over 0.2 eV or only one search found the ion.", "check_in_a_second_code": "Psi4 1.11 repeated ωB97M-V's single points for 56 small molecules drawn at random, from its own first guess and with no search for the electronic state. Of 99 adiabatic ionisation energies and affinities, 88 agree within 0.02 eV (about 0.2% of an ionisation energy, or 1% of an affinity), and 9 differ by over 0.1 eV. In 8 of those Psi4's total energies are the higher, as they would be if it stopped in a higher state. The median difference is 0.3 meV. ", "doubts": ["Some of these results are doubtful; see the notes after them."], "ionisation": {"vertical_ionisation_energy": {"eV": {"ωB97M-V": 8.22, "PBE0-D3(BJ)": 7.68, "r²SCAN-D4": 7.33, "B2GP-PLYP-D3(BJ)": 8.19}, "agreement": "They agree on its sign, and span 0.89 eV (11% of ωB97M-V's).", "of_which_eV": {"spin–orbit": 0.0}}, "adiabatic_ionisation_energy": {"eV": {"ωB97M-V": 7.54, "PBE0-D3(BJ)": 7.33, "r²SCAN-D4": 7.26, "B2GP-PLYP-D3(BJ)": 7.4}, "agreement": "They agree on its sign, and span 0.28 eV (4% of ωB97M-V's).", "of_which_eV": {"zero-point": 0.08, "spin–orbit": 0.01}}, "the_ion's_relaxation_from_the_neutral's_structure_in_ωB97M-V_eV": -0.77, "the_orbital_that_is_emptied_in_ωB97M-V": {"percent_on": {"N 2p": 66, "H 1s": 18, "Hf 5d": 8}, "rms_radius_Å": 1.7, "without_that_electron_it_is_a": "doublet"}}, "attachment": {"adiabatic_electron_affinity": {"eV": {"ωB97M-V": -0.22, "PBE0-D3(BJ)": -0.18, "r²SCAN-D4": -0.14, "B2GP-PLYP-D3(BJ)": -0.35}, "agreement": "They agree on its sign, and span 0.21 eV (95% of ωB97M-V's).", "of_which_eV": {"zero-point": 0.13, "spin–orbit": -0.01}}, "anion's_vertical_detachment_energy": {"eV": {"ωB97M-V": 0.41, "PBE0-D3(BJ)": 0.45, "r²SCAN-D4": 0.49, "B2GP-PLYP-D3(BJ)": 0.29}, "agreement": "They agree on its sign, and span 0.20 eV (49% of ωB97M-V's).", "of_which_eV": {"spin–orbit": 0.01}}, "the_extra_electron's_orbital_in_the_relaxed_anion_in_ωB97M-V": {"percent_on": {"Hf 5d": 70, "H 1s": 9, "beyond the free atoms' filled and partly filled shells": 10}, "rms_radius_Å": 2.0, "without_that_electron_it_is_a": "singlet"}, "notes": ["At the neutral's structure, Hf(SiH3)(NMe2)3⁻ isn't bound in these calculations, so no vertical affinity is given.", "In ωB97M-V the anion lies above the neutral and a free electron, so it's at best metastable.", "With its dipole of 3.8 D in ωB97M-V, the neutral may hold an electron very weakly at its own structure, farther out than these bases reach."]}, "breaking": {"a_threshold_is": "The least energy that an electron has to bring, for two parts at rest in their lowest forms. An ion can appear later than that, since no barrier or rate of breaking is calculated, and attachment happens only at the molecule's resonances, which aren't calculated either. A negative threshold means that the step gives out energy. To break a bond into neutrals or an ion pair, an electron usually has to excite the molecule first, which can take several eV more than the energy given. Only the breaks that are listed were calculated, and another, such as one within a ligand or the loss of H2 or HX, may need less.", "breaks": [{"parts": [{"species": "Hf(NMe2)3", "name": "tris(dimethylamido)hafnium", "spins": {"Hf(NMe2)3": "doublet", "Hf(NMe2)3⁺": "singlet", "Hf(NMe2)3⁻": "singlet"}, "in_ωB97M-V_eV": {"adiabatic ionisation energy": 5.23, "adiabatic electron affinity": 0.11}}, {"species": "SiH3", "name": "silyl radical", "spins": {"SiH3": "doublet", "SiH3⁺": "singlet", "SiH3⁻": "singlet"}, "in_ωB97M-V_eV": {"adiabatic ionisation energy": 7.97, "adiabatic electron affinity": 1.45}}], "thresholds": [{"bond dissociation energy at 0 K": "Hf(SiH3)(NMe2)3 → Hf(NMe2)3 + SiH3", "eV": {"ωB97M-V": 3.2, "PBE0-D3(BJ)": 3.07, "r²SCAN-D4": 2.94, "B2GP-PLYP-D3(BJ)": 3.18}, "agreement": "They agree on its sign, and span 0.26 eV (8% of ωB97M-V's).", "of_which_eV": {"zero-point": -0.09, "spin–orbit": 0.02}}, {"dissociative ionisation": "e⁻ + Hf(SiH3)(NMe2)3 → Hf(NMe2)3⁺ + SiH3 + 2 e⁻", "eV": {"ωB97M-V": 8.43, "PBE0-D3(BJ)": 8.3, "r²SCAN-D4": 8.19, "B2GP-PLYP-D3(BJ)": 8.35}, "agreement": "They agree on its sign, and span 0.24 eV (3% of ωB97M-V's).", "of_which_eV": {"zero-point": -0.02, "spin–orbit": -0.01}, "dissociation_energy_of_Hf(SiH3)(NMe2)3⁺_into_these_in_ωB97M-V_eV": 0.9}, {"dissociative ionisation": "e⁻ + Hf(SiH3)(NMe2)3 → Hf(NMe2)3 + SiH3⁺ + 2 e⁻", "eV": {"ωB97M-V": 11.18, "PBE0-D3(BJ)": 11.29, "r²SCAN-D4": 11.28, "B2GP-PLYP-D3(BJ)": 11.2}, "agreement": "They agree on its sign, and span 0.11 eV (1% of ωB97M-V's).", "of_which_eV": {"zero-point": -0.06, "spin–orbit": 0.02}, "dissociation_energy_of_Hf(SiH3)(NMe2)3⁺_into_these_in_ωB97M-V_eV": 3.64}, {"dissociative attachment": "e⁻ + Hf(SiH3)(NMe2)3 → Hf(NMe2)3⁻ + SiH3", "eV": {"ωB97M-V": 3.09, "PBE0-D3(BJ)": 2.96, "r²SCAN-D4": 2.86, "B2GP-PLYP-D3(BJ)": 2.97}, "agreement": "They agree on its sign, and span 0.23 eV (7% of ωB97M-V's).", "of_which_eV": {"zero-point": -0.18, "spin–orbit": 0.04}, "dissociation_energy_of_Hf(SiH3)(NMe2)3⁻_into_these_in_ωB97M-V_eV": 2.87}, {"dissociative attachment": "e⁻ + Hf(SiH3)(NMe2)3 → Hf(NMe2)3 + SiH3⁻", "eV": {"ωB97M-V": 1.75, "PBE0-D3(BJ)": 1.75, "r²SCAN-D4": 1.67, "B2GP-PLYP-D3(BJ)": 1.94}, "agreement": "They agree on its sign, and span 0.27 eV (15% of ωB97M-V's).", "of_which_eV": {"zero-point": -0.14, "spin–orbit": 0.02}, "dissociation_energy_of_Hf(SiH3)(NMe2)3⁻_into_these_in_ωB97M-V_eV": 1.54}, {"ion pair": "e⁻ + Hf(SiH3)(NMe2)3 → Hf(NMe2)3⁺ + SiH3⁻ + e⁻", "eV": {"ωB97M-V": 6.99, "PBE0-D3(BJ)": 6.99, "r²SCAN-D4": 6.92, "B2GP-PLYP-D3(BJ)": 7.11}, "agreement": "They agree on its sign, and span 0.19 eV (3% of ωB97M-V's).", "of_which_eV": {"zero-point": -0.07, "spin–orbit": -0.01}}]}, {"parts": [{"species": "Hf(SiH3)(NMe2)2", "name": "bis(dimethylamido)(silyl)hafnium", "spins": {"Hf(SiH3)(NMe2)2": "doublet", "Hf(SiH3)(NMe2)2⁺": "singlet", "Hf(SiH3)(NMe2)2⁻": "singlet"}, "in_ωB97M-V_eV": {"adiabatic ionisation energy": 5.7, "adiabatic electron affinity": 0.37}}, {"species": "NMe2", "name": "dimethylaminyl radical", "spins": {"NMe2": "doublet", "NMe2⁺": "singlet", "NMe2⁻": "singlet"}, "in_ωB97M-V_eV": {"adiabatic ionisation energy, to NMe2⁺ (rearranged)": 5.76, "adiabatic electron affinity": 0.47}, "notes": ["NMe2⁺ has 1 stretched or broken C–H bond (1.97 Å) and 1 new N–H contact at a bonding distance (1.02 Å).", "In the search's def2-SVP, the lowest form with the neutral's bonds is a triplet 3.2 eV higher, which may not be a minimum."]}], "thresholds": [{"bond dissociation energy at 0 K": "Hf(SiH3)(NMe2)3 → Hf(SiH3)(NMe2)2 + NMe2", "eV": {"ωB97M-V": 4.43, "PBE0-D3(BJ)": 4.23, "r²SCAN-D4": 4.14, "B2GP-PLYP-D3(BJ)": 4.52}, "agreement": "They agree on its sign, and span 0.38 eV (9% of ωB97M-V's).", "of_which_eV": {"zero-point": -0.14, "spin–orbit": 0.05}}, {"dissociative ionisation": "e⁻ + Hf(SiH3)(NMe2)3 → Hf(SiH3)(NMe2)2⁺ + NMe2 + 2 e⁻", "eV": {"ωB97M-V": 10.13, "PBE0-D3(BJ)": 9.93, "r²SCAN-D4": 9.89, "B2GP-PLYP-D3(BJ)": 10.13}, "agreement": "They agree on its sign, and span 0.24 eV (2% of ωB97M-V's).", "of_which_eV": {"zero-point": -0.09, "spin–orbit": 0.02}, "dissociation_energy_of_Hf(SiH3)(NMe2)3⁺_into_these_in_ωB97M-V_eV": 2.59}, {"dissociative ionisation": "e⁻ + Hf(SiH3)(NMe2)3 → Hf(SiH3)(NMe2)2 + NMe2⁺ (rearranged) + 2 e⁻", "eV": {"ωB97M-V": 10.18, "PBE0-D3(BJ)": 10.12, "r²SCAN-D4": 10.14, "B2GP-PLYP-D3(BJ)": 10.25}, "agreement": "They agree on its sign, and span 0.13 eV (1% of ωB97M-V's).", "of_which_eV": {"zero-point": 0.01, "spin–orbit": 0.05}, "dissociation_energy_of_Hf(SiH3)(NMe2)3⁺_into_these_in_ωB97M-V_eV": 2.65}, {"dissociative attachment": "e⁻ + Hf(SiH3)(NMe2)3 → Hf(SiH3)(NMe2)2⁻ + NMe2", "eV": {"ωB97M-V": 4.06, "PBE0-D3(BJ)": 3.85, "r²SCAN-D4": 3.72, "B2GP-PLYP-D3(BJ)": 4.19}, "agreement": "They agree on its sign, and span 0.47 eV (12% of ωB97M-V's).", "of_which_eV": {"zero-point": -0.21, "spin–orbit": 0.03}, "dissociation_energy_of_Hf(SiH3)(NMe2)3⁻_into_these_in_ωB97M-V_eV": 3.84}, {"dissociative attachment": "e⁻ + Hf(SiH3)(NMe2)3 → Hf(SiH3)(NMe2)2 + NMe2⁻", "eV": {"ωB97M-V": 3.96, "PBE0-D3(BJ)": 3.83, "r²SCAN-D4": 3.74, "B2GP-PLYP-D3(BJ)": 4.05}, "agreement": "They agree on its sign, and span 0.31 eV (8% of ωB97M-V's).", "of_which_eV": {"zero-point": -0.22, "spin–orbit": 0.05}, "dissociation_energy_of_Hf(SiH3)(NMe2)3⁻_into_these_in_ωB97M-V_eV": 3.74}, {"ion pair": "e⁻ + Hf(SiH3)(NMe2)3 → Hf(SiH3)(NMe2)2⁺ + NMe2⁻ + e⁻", "eV": {"ωB97M-V": 9.66, "PBE0-D3(BJ)": 9.53, "r²SCAN-D4": 9.49, "B2GP-PLYP-D3(BJ)": 9.67}, "agreement": "They agree on its sign, and span 0.18 eV (2% of ωB97M-V's).", "of_which_eV": {"zero-point": -0.16, "spin–orbit": 0.02}}]}], "notes": ["In ωB97M-V the lowest dissociative ionisation here is e⁻ + Hf(SiH3)(NMe2)3 → Hf(NMe2)3⁺ + SiH3 + 2 e⁻, at 8.43 eV. It's the lowest in the other methods too.", "In ωB97M-V the lowest dissociative attachment here is e⁻ + Hf(SiH3)(NMe2)3 → Hf(NMe2)3 + SiH3⁻, at 1.75 eV. It's the lowest in the other methods too."]}, "structures": [{"species": "Hf(SiH3)(NMe2)3", "spin": "singlet", "in_ωB97X-D3(BJ)": {"parts": [{"part": "Hf", "count": 1, "Hirshfeld_charge_e": 0.59}, {"part": "SiH3", "count": 1, "distances_Å": {"Hf–Si": 2.737}, "Hirshfeld_charge_e": -0.26}, {"part": "NMe2", "count": 3, "distances_Å": {"Hf–N": 2.024}, "Hirshfeld_charge_e": -0.11}], "angles_degrees": {"N–Hf–N": [113], "N–Hf–Si": [106]}, "zero_point_energy_eV": 7.349, "atoms_Å": "Hf 0.000 0.000 0.000; Si -1.759 -0.034 2.096; H -1.933 1.294 2.774; H -3.152 -0.446 1.720; H -1.377 -0.972 3.204; C 2.149 -1.045 1.598; N 1.845 0.144 0.819; C 2.907 1.125 0.822; H 3.028 -1.592 1.204; H 2.339 -0.808 2.662; H 1.293 -1.749 1.584; H 2.622 1.999 0.216; H 3.135 1.479 1.846; H 3.843 0.714 0.398; C 0.506 -2.927 -1.250; N -0.280 -1.743 -0.989; C -1.614 -1.790 -1.566; H 1.503 -2.832 -0.792; H 0.027 -3.836 -0.838; H 0.650 -3.091 -2.335; H -2.207 -2.638 -1.174; H -2.180 -0.871 -1.314; H -1.591 -1.868 -2.671; C -1.009 1.847 -2.442; N -0.491 1.618 -1.112; C -0.259 2.840 -0.359; H -0.314 2.454 -3.053; H -1.162 0.889 -2.963; H -1.980 2.380 -2.416; H 0.113 2.605 0.659; H -1.187 3.426 -0.223; H 0.494 3.493 -0.840"}}, {"species": "Hf(SiH3)(NMe2)3⁺", "spin": "doublet", "⟨S²⟩_in_ωB97M-V": 0.75, "starts_relaxed": {"by the learned potential": 32, "by DFT": 3}, "in_ωB97X-D3(BJ)": {"parts": [{"part": "Hf", "count": 1, "Hirshfeld_charge_e": 0.74, "Hirshfeld_spin": 0.33}, {"part": "SiH3", "count": 1, "distances_Å": {"Hf–Si": 2.782}, "Hirshfeld_charge_e": 0.13, "Hirshfeld_spin": 0.43}, {"part": "NMe2", "count": 2, "distances_Å": {"Hf–N": 1.99}, "Hirshfeld_charge_e": 0.01, "Hirshfeld_spin": 0.01}, {"part": "NMe2", "count": 1, "distances_Å": {"Hf–N": 2.072}, "Hirshfeld_charge_e": 0.13, "Hirshfeld_spin": 0.24}], "angles_degrees": {"N–Hf–N": [116, 119, 121], "N–Hf–Si": [60, 111, 115]}, "zero_point_energy_eV": 7.426, "atoms_Å": "Hf 0.000 0.000 0.000; Si -2.350 0.737 1.293; H -2.563 2.164 1.606; H -3.414 0.173 0.431; H -2.244 -0.044 2.565; C 1.852 -0.853 1.857; N 1.660 0.347 1.042; C 2.682 1.359 1.246; H 2.777 -1.398 1.599; H 1.868 -0.611 2.933; H 1.007 -1.566 1.716; H 2.512 2.220 0.584; H 2.685 1.718 2.290; H 3.685 0.957 1.021; C 0.620 -3.037 -0.783; N -0.178 -1.820 -0.795; C -1.400 -1.948 -1.587; H 1.548 -2.888 -0.213; H 0.061 -3.873 -0.328; H 0.899 -3.332 -1.809; H -2.054 -2.745 -1.194; H -1.986 -1.010 -1.553; H -1.182 -2.161 -2.647; C -2.207 1.844 -1.636; N -1.119 1.599 -0.697; C -0.501 2.853 -0.241; H -1.831 2.406 -2.507; H -2.641 0.901 -1.993; H -3.005 2.443 -1.165; H 0.286 2.654 0.507; H -1.242 3.514 0.237; H -0.048 3.388 -1.091"}}, {"species": "Hf(SiH3)(NMe2)3⁻", "spin": "doublet", "⟨S²⟩_in_ωB97M-V": 0.75, "starts_relaxed": {"by the learned potential": 32, "by DFT": 3}, "in_ωB97X-D3(BJ)": {"parts": [{"part": "Hf", "count": 1, "Hirshfeld_charge_e": 0.46, "Hirshfeld_spin": 0.65}, {"part": "SiH3", "count": 1, "distances_Å": {"Hf–Si": 2.714}, "Hirshfeld_charge_e": -0.5, "Hirshfeld_spin": 0.2}, {"part": "NMe2", "count": 1, "distances_Å": {"Hf–N": 2.1}, "Hirshfeld_charge_e": -0.34, "Hirshfeld_spin": 0.07}, {"part": "NMe2", "count": 1, "distances_Å": {"Hf–N": 2.078}, "Hirshfeld_charge_e": -0.29, "Hirshfeld_spin": 0.04}, {"part": "NMe2", "count": 1, "distances_Å": {"Hf–N": 2.096}, "Hirshfeld_charge_e": -0.32, "Hirshfeld_spin": 0.04}], "angles_degrees": {"N–Hf–N": [105, 106, 109], "N–Hf–Si": [95, 118, 121]}, "zero_point_energy_eV": 7.22, "atoms_Å": "Hf 0.000 0.000 0.000; Si -1.491 -0.756 2.138; H -1.867 0.518 2.883; H -2.848 -1.424 2.019; H -0.933 -1.578 3.302; C 2.160 -0.023 2.448; N 1.809 0.135 1.059; C 2.941 0.596 0.288; H 2.986 -0.758 2.592; H 2.507 0.931 2.909; H 1.294 -0.381 3.024; H 2.665 0.727 -0.774; H 3.334 1.577 0.643; H 3.797 -0.118 0.316; C 1.374 -2.362 -1.703; N 0.326 -1.398 -1.503; C -0.675 -1.414 -2.543; H 2.106 -2.298 -0.881; H 0.992 -3.407 -1.732; H 1.923 -2.198 -2.658; H -1.174 -2.402 -2.645; H -1.472 -0.678 -2.321; H -0.258 -1.155 -3.542; C 0.026 2.281 -2.218; N -0.251 1.894 -0.861; C -0.597 3.013 -0.021; H 0.860 3.017 -2.291; H 0.313 1.403 -2.821; H -0.853 2.752 -2.717; H -0.773 2.676 1.017; H -1.528 3.526 -0.352; H 0.206 3.785 0.013"}}], "notes_on_the_results": {"doubts": ["The triplet of Hf(SiH3)(NMe2)2⁻ lies too close to its singlet to be sure of its spin.", "In ωB97M-V, Hf(SiH3)(NMe2)2⁻ is a mixture of spins (⟨S²⟩ is 0.30, against 0.00 for a pure singlet), and no energy is corrected for that."]}, "run_times": ["ωB97X-D3(BJ) relaxations of a neutral species, with its vibrations, and its single points in four functionals and with spin–orbit coupling, and its ions at that structure, its Hartree–Fock orbitals and its dipole in small fields, in PySCF, 3 runs (23 to 32 atoms): 2,014 to 3,734 s each on 16 vCPUs (AMD EPYC).", "search over the ions' shapes, conformers and spins, with the learned potential OrbMol-v2, 5 runs (4 to 32 atoms): 14 to 483 s each on 4 vCPUs (AMD EPYC).", "ωB97X-D3(BJ) relaxations of a cation, with its vibrations, and its single points in four functionals and with spin–orbit coupling, in PySCF, 3 runs (23 to 32 atoms): 1,042 to 3,851 s each on 16 vCPUs (AMD EPYC).", "ωB97X-D3(BJ) relaxations of an anion, with its vibrations, and its single points in four functionals and with spin–orbit coupling, in PySCF, 3 runs (23 to 32 atoms): 1,402 to 5,328 s each on 16 vCPUs (AMD EPYC, Intel Xeon).", "ωB97X-D3(BJ) relaxations of a neutral species, with its vibrations, and its single points in four functionals and with spin–orbit coupling, and its ions at that structure, its Hartree–Fock orbitals and its dipole in small fields, in PySCF, 2 runs (4 to 9 atoms): 38 to 333 s each on 4 vCPUs (AMD EPYC, Intel Xeon).", "ωB97X-D3(BJ) relaxations of a cation, with its vibrations, and its single points in four functionals and with spin–orbit coupling, in PySCF, 2 runs (4 to 9 atoms): 35 to 185 s each on 4 vCPUs (AMD EPYC, Intel Xeon).", "ωB97X-D3(BJ) relaxations of an anion, with its vibrations, and its single points in four functionals and with spin–orbit coupling, in PySCF, 2 runs (4 to 9 atoms): 55 to 236 s each on 4 vCPUs (AMD EPYC)."]}